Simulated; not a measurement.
{"formula": "ZnTe", "space_group": "P-3m1", "property": "refractive index and optical absorption", "method": {"name": "r²SCAN with spin–orbit coupling, by independent particles, with the shift that would give HSE06's gap without the coupling, and without excitons, local fields or phonons", "program": "dft", "known_error": "In our tests it missed 15 measured gaps of compounds of Tl, Pb or Bi by 0.4 eV on average, mostly too low, and eight refractive indices were 4% too high."}, "notes": ["Each transition is smeared by 0.1 eV, which limits how well an onset is placed.", "Local fields would lower the index and the absorption most for light polarised perpendicular to its layers. In our tests on four layered semiconductors, that index less the one within the layers was 0.2 to 0.6 too high, so a large birefringence may be half the real one, and a small one many times too small or of the wrong sign.", "The onsets share the error of HSE06's gap. In our tests on 150 semiconductors to which it gave 1 to 4 eV, HSE06 missed the measured gap by 0.3 eV on average, and was up to about 1 eV too narrow in ionic ones.", "The remaining notes are on the crystal's structure and ground state.", "The gap in r²SCAN+rVV10 is typically 20 to 30% too narrow, by our tests.", "With spin–orbit coupling a gap in r²SCAN+rVV10 is usually too narrow, so it needn't be nearer the real one than the gap without."], "caution": "Some of these results are doubtful; see the notes after them.", "structure": {"cell": {"a": 4.269, "c": 7.158}, "sites": [["Zn", "2d", "1/3", "2/3", 0.1275], ["Te", "2d", "1/3", "2/3", 0.7391]], "relaxed_in": "r²SCAN+rVV10", "starting_structure": "a calculated one from the Alexandria database"}, "values": {"refractive_index_at_long_wavelengths": 2.75, "electronic_permittivity": 7.57, "refractive_index_at_589_nm": 3.04, "refractive_index_at_589_nm_by_polarisation": {"across c": 3.11, "along c": 2.9}, "birefringence_at_long_wavelengths": 0.098, "birefringence_at_589_nm": 0.206, "abbe_number": null, "onset_of_direct_absorption_at_1_per_μm_eV": 2.39, "onset_above_band_gap_eV": 0.91, "onset_of_direct_absorption_at_10_per_μm_eV": 3.04, "direct_absorption_at_589_nm_per_μm": 0.2, "efficiency_of_an_ideal_solar_cell_0.5_μm_thick_by_direct_absorption_percent": 10.9}, "measured": ["Measured on ZnTe (F-43m): electronic permittivity 7.28.", "Measured on ZnTe (zincblende, F-43m): electronic permittivity 7.3.", "Measured on ZnTe (F-43m): electronic permittivity 7.28 (300 K).", "Measured on ZnTe (cubic, F-43m): refractive index 2.99 (at 633 nm).", "Measured on ZnTe (cubic, point group -43m, F-43m): refractive index 3.01 (single crystal, at 616 nm).", "Measured on ZnTe (F-43m): refractive index 3.1 (single crystal, at 590 nm).", "Measured on ZnTe (zincblende, F-43m): refractive index 3.06 (single crystal, at 589 nm, 298 K).", "Measured on ZnTe (F-43m): refractive index 2.79 (at 1000 nm, 298 K).", "Measured on ZnTe (F-43m): refractive index 2.7 (n_infinity, electronic long-wavelength limit).", "Measured on ZnTe (cubic, point group -43m, F-43m): refractive index 3.06 (single crystal, at 589 nm).", "Measured on ZnTe (zincblende, F-43m): refractive index 2.8 (at 1030 nm)."], "ground_state": {"method": "r²SCAN+rVV10", "program": "dft", "energy_above_hull_meV_per_atom": 106, "magnetic_order": "none"}, "notes_on_the_results": {"notes": ["Every transition is moved up by 0.48 eV, which without the coupling would make the least direct gap 1.75 eV, as in HSE06. The coupling narrows r²SCAN's least direct gap by 0.28 eV, to 0.99 eV, which the shift makes 1.48 eV. It narrows r²SCAN's band gap by 0.28 eV, and the same change turns the 1.75 eV in HSE06 into 1.48 eV.", "Direct absorption that is under 1 per μm, but can still matter in a thick piece, begins at the least direct gap of 1.48 eV. The absorption at 589 nm is rough: near that height above the edge, a sum on this k-mesh without the coupling is up to 50% off the converged absorption. The absorption that is given below without the coupling is the converged one.", "Some polarisation reaches 1 per μm at 2.36 eV, and at 2.80 eV all of them do, a spread of 0.44 eV. By axis, it is first reached at 2.36 eV across c and 2.80 eV along c.", "Up to 8 eV, the mean ε₂, smoothed by 0.1 eV, has a peak of 19 at 4.8 eV.", "Light of 589 nm lies above the direct gap, so the index there is the real part of a complex one, which we haven't tested and which can change fast with the wavelength. The mean index rises by 0.3324 from 656 to 486 nm, for an Abbe number of 6.1, which doesn't count, since the crystal absorbs at or near those wavelengths.", "Sunlight (AM1.5G) offers 29.9 mA/cm² above the band gap of 1.48 eV, of which a film 500 nm thick on a mirror, with no reflection at its front, absorbs 10.3. With only the radiative loss of a perfect absorber with that gap, a film's efficiency would be 10.9%.", "Without the coupling, by the same functional and shift, absorption would reach 1 per μm at 2.60 eV, which is 0.85 eV above its band gap of 1.75 eV; the spread between polarisations would be 0.48 eV; at 589 nm the absorption would be 0.15 per μm and the index 3.01; a film's efficiency would be 9.1%.", "The remaining notes are on the crystal's structure and ground state.", "The crystal lies 106 meV per atom above another structure of this formula, a measured one (COD 1540181) in space group F-43m."]}, "run_times": {"this_property": ["r²SCAN single point, 2 runs (4 atoms): 4 s (108 k-points) and 7 s (450 k-points) on 4 vCPUs (AMD EPYC).", "r²SCAN single point with band energies, 2 runs (4 atoms, 108 k-points): 4 s (bands at 3 k-points) and 7 s (bands at 69 k-points) on 4 vCPUs (AMD EPYC).", "HSE06 single point (4 atoms, 196 k-points): 11 s on 16 vCPUs (AMD EPYC).", "r²SCAN+SOC single point with band energies (4 atoms, 108 k-points, with a search for the band edges over many further k-points): 4 s on 16 vCPUs (AMD EPYC).", "r²SCAN+SOC single point with independent-particle optics (4 atoms, 375 k-points, 24,000-point k-mesh for the optics, 98 bands): 3.3 min on 16 vCPUs (AMD EPYC).", "r²SCAN single point with independent-particle optics (4 atoms, 375 k-points, 24,000-point k-mesh for the optics, 49 bands): 41 s on 16 vCPUs (AMD EPYC).", "r²SCAN single point with independent-particle optics (4 atoms, 196 k-points, 49 bands, k·p interpolation between the k-points): 16 s on 4 vCPUs (AMD EPYC).", "Together these used 70 vCPU-minutes."]}}